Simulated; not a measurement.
{"film": "amorphous In–Ga–Zn oxide (In:Ga:Zn = 3:1:1)", "defect": "one added H", "series": "Added H atoms in amorphous In–Ga–Zn oxide (In:Ga:Zn = 3:1:1), from site to site", "method": "Plane-wave PAW DFT in our DFT code, at the one k-point (¼, ¼, ¼) and at the film's own fixed lattice. r²SCAN found the structures, with the middle of a smooth cutoff at 330 eV in the searches and then at 540 eV. HSE06, DD-PBE0 and HISS are single points at those structures, at 510 eV. DD-PBE0 has 1/ε∞ = 0.26 of exact exchange, by the film's calculated ε∞, and HISS is a double range-separated hybrid. An even number of electrons was relaxed without spin, and then tested for a lower magnetic state in r²SCAN, but in the hybrids only at saddles with a narrow gap. \"HSE06, relaxed\" is no single point, but has each structure converged again in HSE06. At each charge DFT relaxed starting structures about the site, and for a full shell that stayed there a learned potential proposed more. The lowest form at the site was taken, which needn't be the lowest in the cell. Where hops were searched, it then settled, step by step, into any lower minimum that it reaches with its electrons kept, either over less than 0.2 eV or, if that minimum is no hop away, by a way no higher than its lowest hop. Values are for the settled form unless they say otherwise. H was searched throughout one sphere, of radius 3.5 Å about an O, so its forms lie at different places. At +1 it's a hydroxyl. At −1 it was searched as H⁻ on metal, and separately as a hydroxyl beside two electrons that metals trap within 4.2 Å of the H, and a level takes the lower of those in each method unless it says otherwise. That second search mostly began by drawing two metals together as the O between them made way. It had no learned potential, hops or settling, so how fast its form arises is unknown, and charge 0 wasn't started from it. A formation energy has the Fermi level at the conduction edge, counts O from ½O₂ and H from ½H₂ at rest, and has Kumagai and Oba's correction for a charge's images. A level (q/q′) is the Fermi level at which those charges tie. Levels are counted from the same method's conduction edge in the perfect cell, with its atoms at rest, so a negative one is in the gap and a positive one in the band. That edge is at Γ, from a 2×2×2 mesh. Electrons that spread over more than a quarter of the atoms are the band's, and give no value. Atoms' shares and charges, lengths and harmonic wavenumbers are r²SCAN's. A free energy adds the ideal gas and three modes for each atom that comes or goes, and no other change in the film's vibrations or edges. To see whether the glass itself had relaxed, each full shell's form was undone, with any missing O put back in the best of up to 25 holes. A form one hop away wasn't, and may include such a gain. It's the end of one of the lowest few hops, and others may end lower. In, Ga and Zn count as bonded to O within 2.65, 2.35 and 2.5 Å, and to H within 2.45, 2.2 and 2.25. A bond to O is broken or made if it passes that by 0.15 Å on both sides. Coordinates are in Å from the O, the vacant site, the H or the middle of two H.", "film's_making": "The film is modelled by 8 cubic, periodic and stoichiometric cells of 168 atoms, with no surface and no hydrogen of their own. A learned potential cooled each from a melt, at 10 K/ps from 1,900 to 700 K, at no pressure. r²SCAN relaxed the cells to zero pressure, though a cube keeps a shear stress of about 1 GPa, and aged them: it put a vacancy (neutral, and +2) or a proton at each O, or a hydride beside each metal atom, relaxed, undid that and relaxed again, and kept any form that was over 0.04 eV lower with no O–O or metal–metal bond. A wider search can still find lower ones. A sputtered or ALD film isn't made so, and its structure may differ.", "known_errors": "At 34 sites r²SCAN's search was repeated with twice the effort and another seed. Of their 60 forms, 49 kept their energy within 0.05 eV. Seven came out lower, by up to 0.4 eV (about 30% of r²SCAN's gap), and four higher, by up to 0.75. Forms in five compositions were relaxed again in cells eight times as large, in r²SCAN at the lower cutoff and with no new search. Some bare vacancies then gave their electrons to the band, and fell by 0.4 to 1.5 eV (30% of r²SCAN's gap or more), so the small cell can hold forms that a film wouldn't. They were all three neutral ones whose filled level lay within 0.3 eV of the conduction edge, three of 13 from there to 0.7, and seven of nine at +1 within 0.6, but none of 13 deeper forms. With electrons kept at the defect, 39 levels moved by 0.05 eV (root mean square; 4% of that gap), and 81 formation energies by 0.06, but 20 others, in which more than five atoms move over 0.5 Å, by 0.18 (15%). At the same structures, 16 r²SCAN levels differed in VASP by 0.04 eV, and 40 formation energies by 0.07 (root mean squares; 3 and 5% of the gap). From each method's conduction edge, 29 levels lay on average 0.57 eV higher in r²SCAN than in the RPA with G₀W₀'s edge, and 0.40 higher in HSE06 (19 and 14% of G₀W₀'s gap). DD-PBE0's and HISS's differed from the RPA's by 2 and 5% of it (root mean squares), though their gaps are 17% wider. Those tests were made before the hydroxyl was searched at −1. With about twice the starts its energy stayed within 0.05 eV at 17 of 24 sites, fell at six, by up to 0.3 eV (about 25% of r²SCAN's gap), and rose at one, by 0.4. A site then also starts from the whole cell's other minima, which lowered about one in eight, by a median of 0.3 eV and up to 1.2. Others may be missed by as much. In cells eight times as large, 20 forms with two electrons trapped beside one H were relaxed again too. Five of the nine whose filled level lay over r²SCAN's conduction edge or within 0.3 eV of it gave them to the band, but none of 11 deeper ones. With their electrons kept, their levels moved by 0.05 eV (root mean square; 3% of r²SCAN's gap). With the hydroxyl, 13 r²SCAN levels differed in VASP by 0.02 eV (2% of the gap), and 11 lay on average 0.57 eV over the RPA's, HSE06's 0.36 over, DD-PBE0's 0.04 under and HISS's 0.06 over (19, 12, 1 and 2% of G₀W₀'s gap). The correction for images puts its whole charge at the H, which by a model of two point charges lowers its level by about 0.02 eV.", "lab_check": "We found no measured thermodynamic level or formation energy of this defect in an amorphous film, so those and their trends with composition are unchecked. r²SCAN and HSE06 make H a shallow donor in crystalline ZnO, In₂O₃ and β-Ga₂O₃, as H or muonium is observed to be, while DD-PBE0 and HISS put its (+1/−1) level 0.3 eV under β-Ga₂O₃'s conduction edge. In dense amorphous InGaZnO₄ each method makes the lowest H⁺ stabler than the lowest H⁻ up to the conduction edge, in all eight cells, and in HSE06 no neutral atom was stable at any of 58 sites, as measured carriers and muons imply. A hydroxyl beside two trapped electrons, which was searched after that check, is stabler than the cell's lowest H⁺ at the edge in one of them in DD-PBE0 and HISS, and in none in r²SCAN or HSE06. With no bar set, H⁻'s filled level there (at the 50 or so sites where it stood out from the valence band) was on average 27% shallower in HSE06 than a measured state that grows with H but may be OH's, and 3 to 6% deeper in HISS and DD-PBE0. Five of hydrogen's harmonic wavenumbers in crystalline ZnO and In₂O₃ were 5.3% from measured ones in r²SCAN (root mean square, with the stretches' anharmonicity taken out), which just misses our bar of 5%. HSE06's gap of amorphous InGaZnO₄ is 21% under measured ones, and DD-PBE0's and HISS's are 8 to 9% over.", "cell": {"atoms": "In42 Ga14 Zn14 O98", "side_Å": 12.97, "film's_density_g/cm³": 6.27}, "site": "cell 8, site 110, an O that was chosen at random, apart from its cell's others", "cell's_gap_eV": {"r²SCAN": 0.95, "HSE06": 2.0, "DD-PBE0": 2.79, "HISS": 2.9, "HSE06, relaxed": 2.06}, "calculated_static_permittivity_in_the_correction": 13.9, "charges": [{"charge": "+1", "starting_structures": "51, of which 14 went to another place or bonding", "hydrogen_is": "a hydroxyl", "hydrogen": [{"nearest_O_Å": 0.974, "next_O_Å": 1.88, "between_those_O_Å": 2.62, "nearest_O's_metals": "In at 2.23 Å (6 O), In at 2.24 Å (6 O), Zn at 2.34 Å (6 O)", "Bader_charge_e": 0.57}], "from_the_chosen_site_Å": 3.18, "film's_change": {"furthest_move": "Zn by 0.23 Å"}, "atoms_within_3.5_Å_xyz": "H 0.00 0.00 0.00; O 0.09 -0.95 -0.17; O -0.22 1.45 -1.17; In -0.77 -0.46 -2.18; O 1.95 0.58 1.35; Zn 0.41 0.48 2.46; Zn -1.91 -1.42 0.95; In 2.30 -1.20 0.09; In 1.67 2.00 -0.26; O -2.60 -0.81 -0.85; O 2.51 0.38 -1.34; O -0.80 -1.00 2.77; O -0.95 1.89 2.35; In -1.70 2.83 -1.09; Zn -0.13 -3.44 -0.60", "H's_wavenumbers_cm⁻¹": [3550, 938, 783], "formation_energy_eV": {"r²SCAN": -1.13, "HSE06": -0.98, "DD-PBE0": -0.66, "HISS": -0.7, "HSE06, relaxed": -0.95}, "of_which_the_images'_correction_in_r²SCAN_eV": 0.1, "to_add_for_a_free_energy_eV": {"for its H, against 0.05 bar of H₂": {"100 °C": 0.44, "250 °C": 0.57}}}, {"charge": "0", "searched_without": "any start from the hydroxyl beside trapped electrons, which with one electron may be a form too, and the lowest", "starting_structures": "2, of which 2 gave electrons to the conduction band", "no_form": "r²SCAN found none here, and the hybrids weren't tried."}, {"charge": "−1", "searched_as": "H⁻ on metal", "starting_structures": "45, of which 6 went to another place or bonding and 13 gave electrons to the conduction band", "hydrogen_is": "H on metal", "hydrogen": [{"nearest_O_Å": 2.223, "its_metals": "Zn at 1.72 Å (4 O), In at 1.76 Å (4 O)", "Bader_charge_e": -0.41}], "from_the_chosen_site_Å": 1.88, "film's_change": {"furthest_move": "Zn by 0.78 Å", "move_over_0.5_Å": "1 Zn and 2 O", "bonds_broken": "2 Zn–O", "bonds_made": "1 In–O and 2 Zn–O"}, "atoms_within_3.5_Å_xyz": "H 0.00 0.00 0.00; Zn -1.11 0.02 1.32; In -0.26 0.56 -1.65; O 0.68 -0.58 2.04; O 1.39 -0.63 -2.16; O -2.40 0.02 -1.29; O -1.79 -1.87 0.88; O 0.34 2.52 -1.06; O -1.61 1.94 1.12; Zn 1.62 -1.99 1.07; Ga -0.26 3.08 0.54; O 2.92 1.20 0.58; In 3.09 -0.25 -0.93; Ga -2.50 -1.85 -1.00; In 2.00 1.11 2.50", "H's_wavenumbers_cm⁻¹": [1832, 938, 467], "highest_filled_Kohn–Sham_level_with_over_8%_on_H,_where_near_or_over_the_valence_edge_eV": {"r²SCAN": -0.65, "HSE06": -1.52, "DD-PBE0": -2.28, "HISS": -2.3, "HSE06, relaxed": -1.56}, "formation_energy_eV": {"r²SCAN": 1.71, "HSE06": 1.64, "DD-PBE0": 1.29, "HISS": 1.29, "HSE06, relaxed": 1.61}, "of_which_the_images'_correction_in_r²SCAN_eV": 0.07, "to_add_for_a_free_energy_eV": {"for its H, against 0.05 bar of H₂": {"100 °C": 0.31}}}, {"charge": "−1", "searched_as": "a hydroxyl beside two trapped electrons", "starting_structures": "102, of which 61 gave electrons to the conduction band, 14 went to another place or bonding and 3 trapped their charge elsewhere in the film", "hydrogen_is": "a hydroxyl", "hydrogen": [{"nearest_O_Å": 1.015, "next_O_Å": 1.59, "between_those_O_Å": 2.6, "nearest_O's_metals": "Ga at 1.93 Å (4 O), Zn at 2.08 Å (5 O), In at 2.22 Å (6 O)", "Bader_charge_e": 0.63}], "trapped_electrons": {"of_the_highest_filled_level": "In with 3 O has 31% (and gains 0.93 e)"}, "from_the_chosen_site_Å": 3.23, "film's_change": {"furthest_move": "In by 1.83 Å", "move_over_0.5_Å": "1 In and 3 O", "bonds_broken": "4 In–O", "bonds_made": "1 In–O and 1 Zn–O"}, "atoms_within_3.5_Å_xyz": "H 0.00 0.00 0.00; O 0.21 0.98 -0.15; O -0.29 -1.55 0.17; Ga -1.56 1.76 -0.21; Zn 0.78 1.12 -2.15; O -2.14 0.73 1.21; In 1.34 1.44 1.70; O 0.18 -0.72 -2.61; In -1.25 -1.89 -1.67; O 2.38 -0.43 1.54; In 1.74 -2.26 0.46; Ga -1.13 -2.48 1.55; O -1.98 1.58 -1.98; O 0.10 0.79 3.32; O -3.13 -0.87 -1.24", "H's_wavenumbers_cm⁻¹": [2760, 1261, 1123], "trapped_electrons'_Kohn–Sham_level_eV": {"r²SCAN": 0.02, "HSE06": -0.4, "DD-PBE0": -1.09, "HISS": -0.77, "HSE06, relaxed": -0.64}, "formation_energy_eV": {"r²SCAN": 0.86, "HSE06": 0.66, "DD-PBE0": 0.35, "HISS": 0.56, "HSE06, relaxed": 0.59}, "of_which_the_images'_correction_in_r²SCAN_eV": 0.06, "to_add_for_a_free_energy_eV": {"for its H, against 0.05 bar of H₂": {"100 °C": 0.44}}, "relaxed_at_+1,_in_r²SCAN_at_the_lower_cutoff": {"over_the_form_given_at_+1_eV": 0.75, "film's_furthest_atom_from_its_first_place_Å": 1.68}}], "level_(+1/−1)_from_the_conduction_edge_eV": {"r²SCAN": 0.99, "HSE06": 0.82, "DD-PBE0": 0.5, "HISS": 0.63, "HSE06, relaxed": 0.77}, "that_level_with_each_form_at_−1_eV": {"searched as H⁻ on metal": {"r²SCAN": 1.42, "HSE06": 1.31, "DD-PBE0": 0.98, "HISS": 1.0, "HSE06, relaxed": 1.28}, "searched as a hydroxyl beside two trapped electrons": {"r²SCAN": 0.99, "HSE06": 0.82, "DD-PBE0": 0.5, "HISS": 0.63, "HSE06, relaxed": 0.77}}, "stable_charge_at_the_conduction_edge,_before_any_hop": {"r²SCAN": "+1", "HSE06": "+1", "DD-PBE0": "+1", "HISS": "+1", "HSE06, relaxed": "+1"}, "those_methods_agree_on_it": true, "notes": ["In the second form at −1, in r²SCAN, the highest filled level lies over the conduction edge or within 0.3 eV of it, so in a larger cell the band may take its electrons.", "In the second form at −1, the film doesn't go back once the defect is undone, but in r²SCAN stays 0.67 eV over where it began."], "note_on_the_runs": "A run of rough relaxations has up to four, with the time of all and the steps of the longest.", "run_times": ["rough r²SCAN relaxations of a search, in our DFT code, 30 runs (168 to 169 atoms): 62 to 898 s each on 8 vCPUs (AMD EPYC).", "relaxations with a learned potential, and not DFT, 2 runs (169 atoms): 7 to 8 s each on one shared H100.", "r²SCAN relaxation and single point, in our DFT code, 6 runs (168 to 169 atoms): 239 to 765 s each on 8 vCPUs (AMD EPYC, Intel Xeon).", "single points in HSE06, DD-PBE0, HISS, with the search for lower states, in our DFT code, 3 runs (168 to 169 atoms): 39 to 52 s each on one H200.", "HSE06 relaxation and single point, in our DFT code, 3 runs (168 to 169 atoms): 23 to 27 s each on one H200.", "r²SCAN force constants by finite differences, in our DFT code, 3 runs (169 atoms): 355 to 691 s each on 8 vCPUs (AMD EPYC).", "the molecule H₂ in each method, in our DFT code (2 atoms): 46 s on one H200.", "rough r²SCAN relaxations of a search, in our DFT code, 28 runs (168 to 169 atoms): 195 to 1,971 s each on 4 vCPUs (AMD EPYC, Intel Xeon).", "single points in HSE06, DD-PBE0, HISS, with the search for lower states, in our DFT code (169 atoms): 54 s on one H100.", "HSE06 relaxation and single point, in our DFT code (169 atoms): 25 s on one H100.", "single points in r²SCAN, HSE06, DD-PBE0, HISS, with the search for lower states, in our DFT code (168 atoms): 119 s on one H200.", "single points in HSE06, with the search for lower states, in our DFT code (168 atoms): 42 s on one H200."]}